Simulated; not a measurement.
{"formula": "(NH4)2SrFe(CN)6", "space_group": "P2_1/c", "property": "spin–orbit splittings at the band edges", "method": {"name": "r²SCAN with spin–orbit coupling", "program": "dft", "known_error": "In our tests on 11 semiconductors with no atom heavier than tellurium, r²SCAN's split-off energies were typically 5% under the measured ones (in Carrier and Wei, arXiv:cond-mat/0403409), while its gaps are usually too narrow, and its spin splittings have had only one test against measurement (Sakano et al., arXiv:1205.3005)."}, "notes": ["The bands, and so the gap, were made self-consistent with spin–orbit coupling, with no atom moved.", "The crystal has an inversion, which with time reversal keeps every level twofold, so no band's spins are split.", "Coordinates of k are in the reciprocal axes of the conventional cell.", "The remaining notes are on the crystal's structure and ground state.", "The gap in r²SCAN+rVV10 is typically 20 to 30% too narrow, by our tests."], "values": {"r²SCAN_gap_without_the_coupling_eV": 4.7, "r²SCAN_gap_with_the_coupling_eV": 4.69, "valence_top_at": "zone-boundary point k = (0.5, 0.5, −0.5)", "conduction_bottom_at": "Γ", "valence_spin_splitting_meV": 0, "valence_spin_splitting_coefficient_α_eV_Å": 0, "conduction_spin_splitting_meV": 0, "conduction_spin_splitting_coefficient_α_eV_Å": 0}, "structure": {"cell": {"a": 7.386, "b": 7.401, "c": 13.087, "beta": 124.45}, "sites": [["Sr", "2a", 0, 0, 0], ["Fe", "2d", 0.5, 0, 0.5], ["C", "4e", 0.2775, 0.0268, 0.3326], ["C", "4e", 0.305, 0.6179, 0.0265], ["C", "4e", 0.4167, 0.2207, 0.5322], ["N", "4e", 0.1352, 0.0502, 0.2281], ["N", "4e", 0.1843, 0.6867, 0.0458], ["N", "4e", 0.238, 0.0369, 0.7499], ["N", "4e", 0.3627, 0.1423, 0.0523], ["H", "4e", 0.1174, 0.0003, 0.7627], ["H", "4e", 0.2075, 0.5255, 0.171], ["H", "4e", 0.2333, 0.1748, 0.7408], ["H", "4e", 0.389, -0.0058, 0.8254]], "relaxed_in": "r²SCAN+rVV10", "starting_structure": "a measured one from the Crystallography Open Database"}, "ground_state": {"method": "r²SCAN+rVV10", "program": "dft", "energy_above_hull_meV_per_atom": 107, "magnetic_order": "none"}, "notes_on_the_results": {"notes": ["Without the coupling, neither edge is a threefold level that lies clear of the other bands, so no split-off energy is given."]}, "run_times": {"this_property": ["r²SCAN single point, 2 runs (48 atoms): 7 s (18 k-points) and 17 s (72 k-points) on 16 vCPUs (AMD EPYC).", "r²SCAN single point with band energies, 3 runs (48 atoms, 18 k-points): from 10 s (bands at 15 k-points) to 15 s (bands at 54 k-points) on 16 vCPUs (AMD EPYC), summing to 38 s.", "r²SCAN+SOC single point with band energies (48 atoms, 18 k-points, with a search for the band edges over many further k-points): 47 s on 16 vCPUs (AMD EPYC).", "Together these used 29 vCPU-minutes."]}}